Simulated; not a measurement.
{"formula": "Fr2PuCl6", "space_group": "P-3m1", "property": "relaxed structure and formation energy", "method": {"name": "r²SCAN+U (U = 1 eV on Pu)", "program": "dft", "known_error": "On 18 oxides and halides of Np and Pu in our tests, each left out of the fit of its elements' energies, it missed measured formation enthalpies by 0.04 eV per atom on average, but, partly against estimated enthalpies, it put some halides 0.05 to 0.27 too low."}, "notes": ["DFT took every step of the relaxation. No distortion of lower symmetry was looked for, except any that an order of spins or orbitals brings, so the crystal may be unstable against one.", "The values with spin–orbit coupling rest on a further run, with no atom moved and the spins started along c. All the others leave it out.", "The hull is built from a list of measured and predicted phases of these elements, in the same method. Most of those were relaxed by a learned potential and then loosely by DFT, which in a few left the potential's cell as it was.", "The energies of the metals with a U, and of O₂, F₂ and Cl₂, each have a shift that is fitted to measured formation enthalpies.", "The density takes Pu's mass number as 244.", "The formation energy is relative to bcc Fr (a calculated form, as the solid has never been made), Pu's fitted energy and Cl₂'s fitted energy.", "Nearly all the compounds of Fr from which the hull is built are copies of like elements' compounds, so a missing competing phase is likelier than usual.", "The moments on plutonium are the spins alone, without the orbital moment, which opposes the spin and is usually as large or larger. The real moments on plutonium, and their order, may be quite different, or they may vanish.", "Francium and plutonium have no stable isotopes, so this crystal is radioactive.", "The formation energy isn't corrected for spin–orbit coupling.", "In our tests on NpO₂ and PuO₂, the gap in r²SCAN+U was 0.9 to 1.4 eV too narrow (against the measured gaps in McCleskey et al., J. Appl. Phys. 113, 013515, 2013).", "r²SCAN+U can choose the wrong magnetic order, or give one to a crystal that really has none."], "caution": "Some of these results are doubtful; see the notes after them.", "structure": {"cell": {"a": 7.555, "c": 6.238}, "sites": [["Fr", "2d", "1/3", "2/3", 0.269], ["Pu", "1a", 0, 0, 0], ["Cl", "6i", 0.1638, 0.8362, 0.7617]], "relaxed_in": "r²SCAN+U (U = 1 eV on Pu)", "before_relaxation": {"source": "a guess, made by putting other elements into another crystal's structure, with its cell estimated from like compounds, by learned potentials and a fit to DFT's volumes", "space_group": "P-3m1", "cell": {"a": 7.589, "c": 6.181}, "sites": [["Fr", "2d", "1/3", "2/3", 0.2738], ["Pu", "1a", 0, 0, 0], ["Cl", "6i", 0.1665, 0.8335, 0.7646]]}}, "values": {"formation_energy_eV_per_atom": -2.227, "energy_above_hull_meV_per_atom": 0, "band_gap_eV": 1.69, "gap_is_direct": false, "least_direct_gap_eV": 1.73, "density_g_per_cm3": 4.86, "volume_Å3_per_atom": 34.26, "magnetic_order": "ferromagnetic", "kind_of_order_is_decided_in_this_method": false, "net_moment_μB_per_formula_unit": 4.0, "band_gap_with_spin_orbit_eV": 1.81, "dimensions_of_bonding": 3, "is_polar": false, "nearest_neighbours_Å": {"Pu–Cl": 2.61, "Fr–Cl": 3.78}, "neighbours": {"Fr": "12 Cl (6 at 3.78, 3 at 3.79 and 3 at 3.86 Å) [FrCl₁₂ anticuboctahedron]", "Pu": "6 Cl at 2.61 Å [PuCl₆ octahedron]", "Cl": "1 Pu at 2.61 Å and 4 Fr (2 at 3.78, 1 at 3.79 and 1 at 3.86 Å)"}, "lowest_mixture_of_other_formulas": [{"formula": "Fr2PuCl5", "space_group": "Pnma", "share_of_atoms": 0.711, "formation_energy_eV_per_atom": -2.378, "structure_is_by_analogy": true}, {"formula": "FrCl3", "space_group": "Pnma", "share_of_atoms": 0.178, "formation_energy_eV_per_atom": -1.196, "structure_is_by_analogy": true}, {"formula": "PuCl4", "space_group": "I4_1/a", "share_of_atoms": 0.111, "formation_energy_eV_per_atom": -2.027, "structure_is_by_analogy": true}], "energy_above_that_mixture_meV_per_atom": -98}, "notes_on_the_results": {"notes": ["Another state ties with parallel spins, which are shown by convention.", "The lowest orders that were compared lie within 1 meV per magnetic atom of each other, so in this method the crystal would order only below about 10 K, if at all, unless other pairs of spins couple more strongly.", "Another structure of this formula, one built by analogy with a form of Rb₂PuCl₆, in space group P6_3mc, lies 4 meV per atom below the crystal, which counts as a tie, and has nearly the same volume.", "The relaxed crystal is itself among the listed phases, one built by analogy with a form of Cs₂PuCl₆.", "The magnetic order is undecided, since the lowest states are too close to rank with confidence.", "Occupations of the f shells' natural orbitals, out of 1 for each spin, with U = 1 eV on Pu: Pu, majority 0.99 × 4, 0.18 × 2, 0.11 and minority 0.11 × 2, 0.10, 0.04 × 3, 0.00. These 5f orbitals are found without spin–orbit coupling, which would mix them, so the real states are combinations of them.", "The electrons with a U may settle in several states, and this is the lowest that a search found in this cell.", "The band gap is indirect, from K to A. Both edges of the gap belong to the majority spin. The least direct gap within one spin lies at Γ."]}, "run_times": {"relaxation_and_ground_state": ["r²SCAN+U single point, 9 runs (spin-polarised): from 17 s (9 atoms, 18 k-points, light settings) to 91 s (9 atoms, 144 k-points) on 4 vCPUs (Intel Xeon), summing to 7.0 min.", "r²SCAN+U single point, 3 runs (18 atoms, spin-polarised): from 11 s (24 k-points, light settings) to 52 s (72 k-points) on 16 vCPUs, summing to 98 s.", "r²SCAN+U search for the lowest filling of the orbitals, 2 runs (9 atoms, 9 k-points, spin-polarised, light settings): 15 to 47 s each on 4 vCPUs (Intel Xeon).", "r²SCAN+U relaxation (9 atoms, 36 k-points, spin-polarised, 6 steps): 2.6 min on 4 vCPUs (Intel Xeon).", "r²SCAN+U single point with band energies, 2 runs (9 atoms, 144 k-points, spin-polarised): 24 s (bands at 32 k-points) and 28 s (bands at 41 k-points) on 16 vCPUs (Intel Xeon).", "r²SCAN+U single point with band energies (9 atoms, 36 k-points, bands at 13 k-points, spin-polarised): 56 s on 4 vCPUs (Intel Xeon).", "r²SCAN+U+SOC single point with band energies, 2 runs (9 atoms, 36 k-points): 67 s (bands at 13 k-points) and 3.6 min (with a search for the band edges over many further k-points) on 16 vCPUs (Intel Xeon).", "Together these used 2.7 vCPU-hours."]}}